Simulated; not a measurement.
{"material": "amorphous SiO₂/largely crystalline HfO₂ with an oxide layer of 75% Sr and 25% B", "family": "dipole layers between amorphous silica and largely crystalline hafnia", "design": {"dopant": "B", "codopant": "Sr", "share": 75}, "added_cations_1e14_per_cm2": {"B": 1.81, "Sr": 5.44}, "method": "Learned potentials made this structure. NEP89 quenched the two films, and PET-MAD relaxed them, and then, with every mass set to 25 u, melted the middle of the stack at 5000 K, held it at 3200 K for 4.5 ps, cooled it to 1400 K in 9 ps and then to 100 K, and relaxed it. r²SCAN at 500 eV (PAW, Γ point, dipole correction) then relaxed it for up to 12 steps, towards 0.12 eV/Å. Atoms tagged 0 stayed where the potentials put them, and those tagged 2 moved as one body. The undoped stacks' and crystalline oxides' values were calculated beforehand in the DFT code, with the same PAW files. A threshold shift is the vacuum step of a blank, which is the same stack with a layer of HfO₂, less this stack's.", "check_against_measurements": "This method missed its check: for six elements, differences between mean shifts were 0.32 V off, where 0.25 was allowed and predicting no change gives 0.44. That supports a large change's direction, and not its size. The other quantities are unchecked. No measured shift was compared for B. Measured with Sr alone, in other stacks: the most negative of five caps of unknown dose (Kirsch et al., Applied Physics Letters, 2008), whose shifts were 0.25 to 0.6 V in size (Sivasubramani et al., VLSI Symposium 2007).", "limits": "There is no silicon channel, gate metal or fixed charge, and the layer was put at the interface by hand. The potentials have no explicit long-range electrostatics. PET-MAD's energies favour large dipoles more than r²SCAN's do, so it probably exaggerates differences between layers. The slab's free faces can set its gap. The melt's height is fixed by an assumed volume for each oxide, which the added thickness mostly repeats.", "note": "This is one small glass. Its step scatters from glass to glass by 0.6 to 1.2 V, depending on the layer, so only the mean of many is a prediction. A state's shares are as the DFT code divides it among the atoms, and another division would give other shares.", "zero_of_the_shifts": "The blank only adds HfO₂ to HfO₂, which should shift nothing, yet its vacuum step lies 0.26 ± 0.05 V from that of the stack with no layer, for an unknown cause. So the zero of these shifts is unsure by about that much, and those from the blank were mostly more negative than the measured ones.", "threshold_shift_of_all_cells_V": {"mean": -0.932, "standard_error": 0.089, "cells": 127, "mean_from_the_stack_with_no_layer": -0.661}, "r2SCAN": {"vacuum_step_hafnia_less_silica_eV": 0.366, "slab_gap_eV": 3.777, "highest_filled_state_shares": {"O": 0.95, "Si": 0.0, "Hf": 0.05, "B": 0.0, "Sr": 0.0}, "lowest_empty_state_shares": {"O": 0.68, "Si": 0.29, "Hf": 0.01, "B": 0.0, "Sr": 0.02}, "threshold_shift_V": -1.915, "largest_force_left_eV_per_angstrom": 0.116, "dopants": {"B": {"effective_coordination_number": 2.93, "oxygen_bond_angstrom": 1.386, "share_of_its_oxygens_on_Si": 0.0, "share_of_its_oxygens_on_Hf": 0.83}, "Sr": {"effective_coordination_number": 5.47, "oxygen_bond_angstrom": 2.534, "share_of_its_oxygens_on_Si": 0.38, "share_of_its_oxygens_on_Hf": 0.65}}, "Si_O_Si_bridges": 44, "oxygens_on_one_Si": 8, "O_O_bonds": 0}, "structure_from_the_learned_potentials": {"cell_angstrom": [10.5, 10.5, 29.0], "elements": "O O Si O O O O O O O Si O O O Si Si O O Si Si O O Si Si O O Si O Si Si O Si Si Si Si Si O Si Si O Si O Si O O O O O Si O O O O O O Si O O O O O O O Si O O Si O O O O O Hf O O Hf O O O O O Hf Hf Hf O Hf O O O O Hf O O O Hf O O Hf Hf O O O O O O O Hf O O O Hf Hf Hf O O O O O O O O Hf O O O Hf Hf Hf O Hf O Hf O O Hf O O O O Hf Hf Hf O O B O O O Sr O O O Sr B Sr O Sr Sr O O Sr", "tags": "01011101001011010000100101111100011100000000010100001111011111011111100021121221221111222221221111221121121221112112212122112112122221121122122111111111111111111", "positions_angstrom": [[8.918, 8.432, 8.495], [3.161, 10.415, 12.398], [9.775, 1.052, 7.262], [8.028, 9.981, 10.345], [9.566, 7.864, 11.027], [5.676, 0.344, 11.168], [4.837, 8.443, 8.093], [0.144, 1.714, 11.379], [6.283, 1.078, 8.709], [0.777, 1.049, 6.674], [4.68, 8.616, 14.158], [5.702, 6.305, 5.665], [0.369, 9.833, 10.193], [5.08, 6.602, 10.123], [7.134, 6.383, 6.537], [2.161, 9.507, 13.402], [3.78, 4.45, 5.41], [2.109, 9.531, 5.549], [1.842, 8.138, 6.391], [5.511, 2.351, 8.063], [9.991, 6.747, 13.304], [2.535, 3.349, 7.364], [4.111, 5.93, 6.061], [7.974, 3.678, 10.51], [6.579, 3.515, 7.841], [1.06, 8.709, 12.538], [0.581, 0.97, 10.011], [10.37, 2.856, 13.785], [0.303, 7.351, 12.073], [9.386, 9.092, 9.935], [4.159, 5.885, 7.684], [8.142, 3.76, 7.563], [2.794, 3.078, 8.933], [8.953, 2.46, 14.606], [2.27, 4.972, 11.234], [10.48, 3.117, 12.181], [8.94, 2.442, 6.962], [2.239, 0.499, 6.247], [9.228, 8.556, 6.905], [8.087, 7.658, 6.135], [5.133, 6.892, 8.528], [8.111, 5.044, 6.538], [3.501, 2.99, 6.099], [4.367, 2.756, 9.132], [4.866, 2.257, 6.589], [9.316, 1.461, 15.841], [2.849, 6.98, 5.742], [6.546, 4.439, 10.722], [3.508, 9.333, 8.423], [3.264, 0.193, 7.529], [6.653, 6.576, 8.079], [2.259, 8.384, 7.96], [8.329, 9.686, 17.445], [1.431, 3.9, 12.157], [3.851, 4.156, 15.933], [4.408, 9.865, 11.477], [0.204, 7.961, 6.447], [2.26, 4.381, 9.722], [7.66, 2.089, 10.616], [1.43, 6.369, 11.356], [5.102, 8.73, 12.496], [1.537, 10.484, 14.477], [8.663, 4.085, 9.074], [6.934, 0.724, 10.186], [3.674, 9.553, 10.04], [9.193, 3.942, 11.599], [5.4, 5.494, 11.318], [1.917, 1.754, 9.485], [8.309, 3.852, 15.069], [9.102, 10.183, 6.652], [2.8, 1.732, 5.317], [9.939, 0.973, 8.881], [10.239, 8.092, 23.257], [8.475, 7.915, 19.778], [7.062, 2.096, 18.929], [6.738, 2.844, 23.259], [10.164, 5.244, 17.915], [1.491, 4.138, 23.631], [3.238, 1.369, 21.87], [5.041, 5.166, 19.963], [10.237, 9.344, 21.673], [3.238, 2.843, 23.257], [5.26, 1.211, 18.216], [10.058, 9.339, 19.478], [5.204, 2.322, 14.057], [8.526, 6.525, 18.241], [8.489, 1.699, 23.683], [3.238, 6.62, 21.872], [6.74, 6.619, 21.871], [8.487, 9.388, 23.631], [8.489, 5.507, 22.158], [7.999, 1.665, 13.583], [10.239, 6.622, 21.868], [1.487, 1.697, 23.682], [1.458, 1.62, 18.279], [4.918, 8.107, 19.88], [4.685, 3.089, 19.025], [10.394, 4.028, 19.618], [3.239, 8.093, 23.258], [4.988, 1.697, 23.683], [3.273, 0.617, 18.135], [7.025, 4.999, 17.848], [10.238, 1.37, 21.871], [0.052, 0.182, 17.916], [6.595, 1.419, 16.551], [4.989, 6.947, 23.683], [6.994, 8.661, 16.333], [6.738, 9.343, 21.675], [10.238, 4.094, 21.677], [1.906, 5.435, 16.464], [8.542, 1.198, 17.758], [6.431, 0.95, 14.614], [6.74, 8.092, 23.258], [8.483, 0.067, 19.903], [8.482, 7.19, 16.208], [4.984, 4.138, 23.632], [8.485, 4.139, 23.633], [3.125, 4.889, 18.597], [6.739, 1.37, 21.871], [7.633, 9.539, 14.634], [8.491, 6.947, 23.683], [4.988, 0.257, 22.158], [8.498, 5.027, 19.993], [1.484, 10.199, 19.985], [3.238, 4.093, 21.673], [6.724, 3.992, 19.486], [6.648, 8.976, 19.542], [1.487, 0.257, 22.156], [5.125, 0.195, 20.002], [4.988, 5.507, 22.159], [4.988, 9.387, 23.631], [8.487, 0.258, 22.158], [6.738, 4.092, 21.675], [2.74, 7.926, 18.306], [3.403, 9.396, 19.509], [1.486, 9.388, 23.629], [10.482, 7.784, 18.186], [9.82, 2.572, 18.383], [3.238, 9.342, 21.674], [10.238, 2.843, 23.259], [1.475, 6.351, 18.261], [1.488, 5.508, 22.159], [1.487, 6.947, 23.683], [4.924, 10.081, 14.787], [2.63, 4.211, 16.512], [1.945, 2.979, 16.788], [1.44, 2.739, 19.814], [3.085, 8.324, 14.089], [7.657, 7.771, 12.887], [5.523, 7.572, 15.084], [6.727, 7.518, 18.052], [6.054, 6.002, 12.67], [10.139, 9.528, 15.726], [4.1, 4.324, 19.308], [5.962, 4.521, 14.753], [5.72, 9.756, 17.746], [2.889, 2.085, 14.504], [4.683, 6.494, 17.622], [1.161, 5.592, 20.054], [3.847, 4.962, 11.676], [10.101, 5.373, 15.346]]}, "structure_after_r2SCAN": {"cell_angstrom": [10.5, 10.5, 29.0], "elements": "O O Si O O O O O O O Si O O O Si Si O O Si Si O O Si Si O O Si O Si Si O Si Si Si Si Si O Si Si O Si O Si O O O O O Si O O O O O O Si O O O O O O O Si O O Si O O O O O Hf O O Hf O O O O O Hf Hf Hf O Hf O O O O Hf O O O Hf O O Hf Hf O O O O O O O Hf O O O Hf Hf Hf O O O O O O O O Hf O O O Hf Hf Hf O Hf O Hf O O Hf O O O O Hf Hf Hf O O B O O O Sr O O O Sr B Sr O Sr Sr O O Sr", "tags": "01011101001011010000100101111100011100000000010100001111011111011111100021121221221111222221221111221121121221112112212122112112122221121122122111111111111111111", "positions_angstrom": [[8.918, 8.432, 8.495], [3.104, 10.535, 12.319], [9.775, 1.052, 7.262], [8.024, 10.029, 10.308], [9.562, 7.886, 10.986], [5.66, 0.388, 11.178], [4.837, 8.443, 8.093], [0.119, 1.798, 11.341], [6.283, 1.078, 8.709], [0.777, 1.049, 6.674], [4.568, 8.686, 14.035], [5.702, 6.305, 5.665], [0.362, 9.867, 10.198], [5.06, 6.628, 10.113], [7.134, 6.383, 6.537], [2.063, 9.681, 13.33], [3.78, 4.45, 5.41], [2.109, 9.531, 5.549], [1.842, 8.138, 6.391], [5.511, 2.351, 8.063], [10.046, 6.739, 13.203], [2.535, 3.349, 7.364], [4.111, 5.93, 6.061], [7.934, 3.721, 10.497], [6.579, 3.515, 7.841], [1.022, 8.788, 12.478], [0.576, 0.999, 10.016], [10.276, 3.008, 13.692], [0.323, 7.408, 11.998], [9.371, 9.125, 9.933], [4.159, 5.885, 7.684], [8.142, 3.76, 7.563], [2.794, 3.078, 8.933], [8.771, 2.677, 14.375], [2.271, 5.041, 11.175], [10.446, 3.225, 12.099], [8.94, 2.442, 6.962], [2.239, 0.499, 6.247], [9.228, 8.556, 6.905], [8.087, 7.658, 6.135], [5.133, 6.892, 8.528], [8.111, 5.044, 6.538], [3.501, 2.99, 6.099], [4.367, 2.756, 9.132], [4.866, 2.257, 6.589], [9.069, 1.669, 15.59], [2.849, 6.98, 5.742], [6.514, 4.483, 10.689], [3.508, 9.333, 8.423], [3.264, 0.193, 7.529], [6.653, 6.576, 8.079], [2.259, 8.384, 7.96], [8.058, 10.017, 17.185], [1.406, 3.984, 12.093], [3.586, 4.357, 15.69], [4.351, 9.937, 11.438], [0.204, 7.961, 6.447], [2.26, 4.404, 9.68], [7.64, 2.134, 10.575], [1.465, 6.457, 11.256], [4.948, 8.737, 12.398], [1.383, 10.723, 14.301], [8.663, 4.085, 9.074], [6.927, 0.754, 10.193], [3.645, 9.611, 10.006], [9.168, 4.048, 11.531], [5.382, 5.529, 11.319], [1.92, 1.763, 9.482], [8.154, 4.079, 14.816], [9.102, 10.183, 6.652], [2.8, 1.732, 5.317], [9.939, 0.973, 8.881], [9.946, 8.551, 22.894], [8.213, 8.326, 19.445], [6.762, 2.518, 18.577], [6.445, 3.303, 22.897], [9.934, 5.643, 17.58], [1.198, 4.596, 23.269], [2.945, 1.828, 21.507], [4.762, 5.593, 19.595], [9.944, 9.803, 21.311], [2.945, 3.302, 22.895], [4.965, 1.651, 17.867], [9.772, 9.729, 19.152], [4.936, 2.489, 13.757], [8.274, 6.944, 17.874], [8.196, 2.158, 23.321], [2.945, 7.079, 21.509], [6.446, 7.078, 21.509], [8.194, 9.846, 23.269], [8.196, 5.966, 21.796], [7.834, 1.945, 13.295], [9.946, 7.08, 21.505], [1.194, 2.156, 23.319], [1.143, 2.01, 17.974], [4.63, 8.548, 19.505], [4.394, 3.508, 18.679], [10.119, 4.44, 19.279], [2.946, 8.552, 22.896], [4.695, 2.156, 23.32], [2.984, 1.052, 17.729], [6.716, 5.363, 17.442], [9.945, 1.829, 21.508], [-0.248, 0.562, 17.627], [6.339, 1.805, 16.173], [4.696, 7.406, 23.321], [6.707, 9.082, 16.032], [6.444, 9.802, 21.312], [9.944, 4.553, 21.314], [1.763, 5.858, 16.136], [8.254, 1.551, 17.496], [6.244, 1.209, 14.27], [6.447, 8.551, 22.896], [8.204, 0.499, 19.548], [8.238, 7.52, 15.839], [4.691, 4.597, 23.269], [8.192, 4.598, 23.271], [2.823, 5.298, 18.279], [6.446, 1.829, 21.509], [7.551, 9.8, 14.349], [8.198, 7.406, 23.321], [4.695, 0.716, 21.796], [8.203, 5.464, 19.601], [1.209, 10.689, 19.625], [2.945, 4.552, 21.311], [6.439, 4.416, 19.126], [6.386, 9.394, 19.212], [1.194, 0.716, 21.794], [4.81, 0.647, 19.642], [4.695, 5.966, 21.796], [4.694, 9.846, 23.269], [8.194, 0.717, 21.796], [6.445, 4.551, 21.313], [2.428, 8.374, 17.994], [3.117, 9.855, 19.165], [1.193, 9.847, 23.267], [10.202, 8.188, 17.828], [9.527, 2.97, 18.05], [2.945, 9.801, 21.312], [9.945, 3.302, 22.897], [1.221, 6.763, 17.924], [1.194, 5.966, 21.796], [1.194, 7.406, 23.321], [4.99, 10.116, 14.685], [2.366, 4.57, 16.227], [1.54, 3.424, 16.469], [1.164, 3.172, 19.469], [2.964, 8.54, 14.104], [7.72, 7.661, 13.129], [5.381, 7.632, 14.948], [6.484, 7.92, 17.726], [6.026, 6.041, 12.662], [9.92, 9.762, 15.538], [3.811, 4.736, 18.974], [5.818, 4.708, 14.853], [5.476, 10.197, 17.445], [2.627, 2.41, 14.285], [4.408, 6.975, 17.41], [0.87, 6.031, 19.706], [3.827, 5.002, 11.642], [10.04, 5.421, 15.184]]}, "run_times": ["melt and quench of 2 cells with the learned potential PET-MAD, 64 runs (161 atoms): 2,542 to 6,473 s each on 4 vCPUs (AMD EPYC, Intel Xeon).", "r²SCAN relaxation, 127 runs (161 atoms): 115 to 875 s each on 16 vCPUs (AMD EPYC, Intel Xeon).", "HSE06 single point, 4 runs (161 atoms): 391 to 465 s each on 16 vCPUs (AMD EPYC)."]}